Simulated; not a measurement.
{"formula": "Ba6Rh2AsI3", "space_group": "C2/m", "property": "electric field gradients and quadrupole couplings", "method": {"name": "r²SCAN+rVV10", "program": "dft", "known_error": "In our tests on 74 crystals, 83 quadrupole couplings of various elements lay typically 10% from the measured ones, and within 25% four times in five, though small ones can be far off."}, "notes": ["The gradients are for atoms at rest. Vzz is the tensor's principal value of largest size. A coupling is the size of eQVzz/h, for the isotope's tabulated quadrupole moment Q (Stone, IAEA, INDC(NDS)-0833, 2021). A site's number counts its element's sites in the structure's order.", "Spin–orbit coupling is left out, which can move the gradients at and beside I. In our tests it moved some heavy elements' by next to nothing, and Bi's in Bi₂Se₃ by over half.", "The remaining notes are on the crystal's structure and ground state.", "In our tests on compounds of Rh, Ir, Pd, Pt or Au with oxygen or a halogen, the gap in r²SCAN+rVV10 was typically 30 to 50% narrower than HSE06's, which may itself be too wide."], "caution": "Some of these results are doubtful; see the notes after them.", "structure": {"cell": {"a": 8.019, "b": 13.888, "c": 8.698, "beta": 107.92}, "sites": [["Ba", "4i", 0.2796, 0, 0.804], ["Ba", "8j", 0.2381, 0.1725, 0.1973], ["Rh", "4g", 0, 0.333, 0], ["As", "2a", 0, 0, 0], ["I", "2d", 0, 0.5, 0.5], ["I", "4h", 0, 0.1636, 0.5]], "relaxed_in": "r²SCAN+rVV10", "starting_structure": "a calculated one from the Alexandria database"}, "values": {"sites": {"Ba1": {"Vzz_1e21_V_per_m2": -5.86, "asymmetry": 0.11, "isotope": "137Ba", "quadrupole_coupling_size_MHz": 33.4, "highest_NQR_line_MHz": 16.7}, "Ba2": {"Vzz_1e21_V_per_m2": -5.79, "asymmetry": 0.11, "isotope": "137Ba", "quadrupole_coupling_size_MHz": 33.0, "highest_NQR_line_MHz": 16.5}, "Rh": {"Vzz_1e21_V_per_m2": -0.89, "asymmetry": 0.05}, "As": {"Vzz_1e21_V_per_m2": 4.06, "asymmetry": 0.04, "isotope": "75As", "quadrupole_coupling_size_MHz": 30.6, "highest_NQR_line_MHz": 15.3}, "I1": {"Vzz_1e21_V_per_m2": 3.57, "asymmetry": 0.99, "isotope": "127I", "quadrupole_coupling_size_MHz": 59.4, "highest_NQR_line_MHz": 15.7}, "I2": {"Vzz_1e21_V_per_m2": 3.55, "asymmetry": 0.48, "Vzz_axis": "at 45° to its shortest bond (to Ba)", "isotope": "127I", "quadrupole_coupling_size_MHz": 59.0, "highest_NQR_line_MHz": 17.0}}}, "ground_state": {"method": "r²SCAN+rVV10", "program": "dft", "energy_above_hull_meV_per_atom": 0, "magnetic_order": "none"}, "notes_on_the_results": {"notes": ["By Löwdin's projections, I1's p orbital along the axis of Vzz holds 1.74 electrons, and the two across it 1.79 each on average; I2's p orbital along the axis of Vzz holds 1.74 electrons, and the two across it 1.79 each on average. These counts move charge from anions to cations, so they compare only between sites with like neighbours, and to about 0.03 electron. In our tests an imbalance of under 0.2 electron followed the gradient poorly.", "Where the asymmetry is near 1, Vzz's sign and axis say little."]}, "run_times": {"this_property": ["r²SCAN+rVV10 single point with electric field gradients (12 atoms, 100 k-points): 30 s on 16 vCPUs (Intel Xeon).", "r²SCAN+rVV10 single point (12 atoms, 100 k-points): 26 s on 16 vCPUs (Intel Xeon).", "Together these used 15 vCPU-minutes."]}}